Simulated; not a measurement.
{"formula": "CaCuAs2", "space_group": "Pnma", "property": "orbital make-up of the electronic states", "method": {"name": "r²SCAN, with Löwdin's projections of the states", "program": "our DFT code", "known_error": "In our tests on 61 crystals, our DFT code and VASP agreed within 0.05 eV on a centre and 1 point on a share nine times in ten, but another choice of orbitals often changes a share by 10 to 60% of itself, and typically moves a centre by 0.1 eV, or by 0.3 for an early metal's d and 0.7 for a metal's p."}, "notes": ["Our DFT code projects the states on free atoms' orbitals, made orthogonal by Löwdin's method, and our own script averages over energy, so counts and shares are approximate.", "A shell's centre is the mean energy of the middle 80% of its filled states, over all its element's atoms, and its marks are the means around their 10% and 90% points. Its count includes its share of the bonds, so a formally empty shell has one too.", "Energies are from the Fermi level, and states are counted down to −12 eV, or −17 for As 4s and As 4p. A shell may have gaps between its marks, so its centre is a mean and needn't be a level. Weight in a distant band can pull a mark far out, and the centre too.", "Densities of states are of both spins, and are converged to about 5%, except beside narrow peaks and in dips. Those at the Fermi level are averaged over about 0.1 eV, so beside a steep edge they take in its tail.", "The rest of the states lies in shells that aren't named, such as most elements' outer s, or in no orbital, as between the atoms. Most metals' empty p shells aren't projected on, so their neighbours' counts and shares take in part of that weight.", "The empty d shell of Ca is projected on for the shares, and not for the counts.", "The d shell of Ca is wide enough to take in part of the neighbours' states, so its weight at the Fermi level can be too high."], "values": {"filled_shells": {"Cu 3d": {"electrons_per_atom": 9.7, "centre_eV": -3.07, "lower_mark_eV": -4.2, "upper_mark_eV": -1.7}, "As 4s": {"electrons_per_atom": 1.8, "centre_eV": -10.73, "lower_mark_eV": -12.7, "upper_mark_eV": -5.4}, "As 4p": {"electrons_per_atom": 4.0, "centre_eV": -2.86, "lower_mark_eV": -5.7, "upper_mark_eV": -0.6}}, "states_at_the_fermi_level_per_eV_per_atom": 0.5, "mean_states_per_eV_per_atom_in_ranges_from_the_fermi_level": {"−1.5 to 0 eV": 0.6, "−0.3 to 0 eV": 0.51, "0 to 0.3 eV": 0.44, "0 to 1.5 eV": 0.2}, "shares_at_the_fermi_level_percent": {"As 4p": 63, "Cu 3d": 17, "Ca 3d": 14, "As 4s": 2, "the rest": 4}, "states_at_the_fermi_level_per_eV_per_atom_of_its_element": {"Ca 3d": 0.27, "Cu 3d": 0.35, "As 4s": 0.016, "As 4p": 0.63}}, "structure": {"cell": {"a": 20.499, "b": 3.886, "c": 4.003}, "sites": [["Ca", "4c", 0.12, 0.25, 0.2147], ["Cu", "4c", 0.2509, 0.25, 0.7178], ["As", "4c", 0.0036, 0.25, 0.6981], ["As", "4c", 0.3207, 0.25, 0.2181]], "relaxed_in": "r²SCAN", "starting_structure": "a calculated one from the Alexandria database"}, "ground_state": {"method": "r²SCAN", "program": "our DFT code", "energy_above_hull_meV_per_atom": 28, "magnetic_order": "none"}, "notes_on_the_results": {"notes": ["Within 1.5 eV of the Fermi level the density of states, per eV and atom and averaged over about 0.1 eV, is highest (0.74) at −1.45 eV. It stays above half of that from −1.83 to +0.28 eV, which reaches beyond those 1.5 eV. Within 1.5 eV of the Fermi level it is lowest (0.053) at +1.25 eV."]}, "run_times": {"this_property": ["Our DFT code, r²SCAN single point with density of states, 2 runs (16 atoms, 243 k-points, 1,088-point k-mesh for the density of states): 59 to 75 s each on 16 vCPUs.", "Of these, the runs added for the analysis of the shells (methods run: r²SCAN) used 16 vCPU-minutes.", "Of these, the runs added for the analysis of the Fermi level (methods run: r²SCAN) used 20 vCPU-minutes.", "A calculation may also rest on runs that weren't added for it."]}}